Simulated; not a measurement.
{"formula": "MnNi9Al2", "space_group": "P4/mmm", "property": "magnetic ground state among collinear orders", "method": {"name": "r²SCAN", "program": "dft", "known_error": "On metals of V to Ni other than oxides and halides in our tests, it told rightly whether a magnet has a net moment or is an antiferromagnet in 82 of 96, made strong magnets' net moments 14% too large on average, and gave moments to 13 of 22 that have no magnetic order. Its competing phases and elements may have used any of our builds. Put on one zero, their energies agreed within 0.13 meV per atom in nine of ten, but about one magnetic run in fifty ended in another state."}, "notes": ["The moments are spins alone, and a site's is that within a sphere whose radius is about 0.4 of its atom's shortest bond.", "A label such as Ni1 counts that element's sites, in the structure's order.", "Moments that are too large can reverse the polarisation's sign, as they do in iron.", "In our tests r²SCAN made most magnetic metals' net moments too large, a few by over half. A weak moment can be several times too large, and even a large one may not be real."], "caution": "Some of these results are doubtful; see the notes after them.", "structure": {"cell": {"a": 3.539, "c": 10.576}, "sites": [["Mn", "1a", 0, 0, 0], ["Ni", "1c", 0.5, 0.5, 0], ["Ni", "2e", 0, 0.5, 0.5], ["Ni", "2h", 0.5, 0.5, 0.3344], ["Ni", "4i", 0, 0.5, 0.1681], ["Al", "2g", 0, 0, 0.3341]], "relaxed_in": "r²SCAN", "starting_structure": "a calculated one from the Alexandria database"}, "values": {"magnetic_order": "ferromagnetic", "kind_of_order_is_decided_in_this_method": true, "net_moment_μB_per_formula_unit": 7.26, "magnetisation_T": 0.64, "site_moments_μB": {"Mn": 3.54, "Ni1": 0.65, "Ni2": 0.34, "Ni3": 0.4, "Ni4": 0.55, "Al": -0.04}, "spin_polarisation_at_fermi_level_percent": -33, "list_of_orders": [{"order": "parallel spins", "energy_meV_per_magnetic_atom": 0}, {"order": "spins opposed in none of the Mn–Mn pairs at 3.54 Å and half at 10.58 Å", "energy_meV_per_magnetic_atom": 5.1}, {"order": "spins opposed in none of the Mn–Mn pairs at 3.54 Å and all at 10.58 Å", "energy_meV_per_magnetic_atom": 11.2}, {"order": "spins opposed in half of the Mn–Mn pairs at 3.54 Å and all at 10.58 Å", "energy_meV_per_magnetic_atom": 47}, {"order": "spins opposed in all of the Mn–Mn pairs at 3.54 Å and all at 10.58 Å", "energy_meV_per_magnetic_atom": 57}]}, "ground_state": {"method": "r²SCAN", "program": "dft", "energy_above_hull_meV_per_atom": 8}, "notes_on_the_results": {"notes": ["By their coarse meshes of k-points, the list's energies can be several meV off.", "The polarisation is averaged over about 0.1 eV, and is negative since it favours the minority spin.", "This is the lowest state found from nine collinear starts. The list's distances and energies, per magnetic atom, are from rougher runs with fewer k-points, on the structure relaxed from parallel spins. With the two compared states relaxed and with the full k-points, the best other state of short period (spins opposed in none of the pairs at 3.54 Å and all at 10.58 Å) lies 10.7 meV per magnetic atom higher. An order that turns over less often, as with two layers up and two down, or unevenly, as with one spin in four, lies closer to parallel spins, at +5.4 meV per magnetic atom with the full k-points, but isn't counted as the best other state. The list leaves out further states, from +58 up. The atoms that count as magnetic here are all of the Mn and 5/9 of the Ni."]}}